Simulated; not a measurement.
{"title": "Selective deposition: binding and first reactions of HfCpCl₃ [trichloro(cyclopentadienyl)hafnium] on amorphous Si₃N₄ with 4.3 NH₂ and 4.3 NH per nm²", "notation": "A star marks what is bound to the surface. Cp is cyclopentadienyl.", "series": [{"series": "Selective deposition: HfCpCl₃ [trichloro(cyclopentadienyl)hafnium] on each surface", "what_changes": "the surface"}, {"series": "Selective deposition: each precursor on amorphous Si₃N₄ with 4.3 NH₂ and 4.3 NH per nm²", "what_changes": "the precursor"}], "method": {"slab": "The slab was cut from a glass that learned NEP potentials quenched from the melt, and that r²SCAN+rVV10 relaxed to zero stress. Its lower part is held, and the cut bonds there are capped with H. The learned PET-MAD-S 1.6 annealed both the glass and the slab's top, and r²SCAN+rVV10 then chose among several forms. For this record DFT relaxed all but the 39 held atoms of the slab's 105 (Si₃₁N₄₆H₂₈), in a periodic cell of 10.73 by 10.87 Å at 87° (1.16 nm²) that is 30 Å high.", "dft": "Plane-wave PAW DFT, with a cutoff of 510 eV (around which the plane waves fade out), the Γ point alone, Gaussian smearing of 0.01 eV and a dipole correction. Each gas is one molecule in a box, at the same cutoff. Structures were converged on r²SCAN+rVV10's own forces, to 0.03 eV/Å unless a doubt says otherwise, by our optimiser, in which a learned potential only chooses the next point. Each energy is then a single point with a search for lower electronic states, magnetic ones included. The values in HSE06-D3(BJ), optB88-vdW, rev-vdW-DF2 and ωB97M-V are such single points on r²SCAN+rVV10's structures, and not those methods' own minima or saddles.", "search_for_poses": "Poses of the whole molecule were proposed by the learned potential PET-MAD-S 1.6.0 and another learned potential, from 240 starts and by brief heating. DFT relaxed 6 of the lowest. The bound state is the lowest that stayed whole, of those and of the reactions' own starts, and a lower one may exist.", "search_for_reactions": "The sorts of reaction were chosen by rule, from the molecule's groups and the face's sites. Each was searched with the potential PET-MAD (PET-MAD-S 1.6, learned from r²SCAN without spin), with D3(BJ) added, from many docked starts at a few sites of each kind and from the lowest poses, by climbing from half-made bonds and by driving them. A second search with a learned potential proposed further paths. DFT followed the likeliest paths of the likeliest sorts, going by their tops and by how firmly their products are held. A product is its own path's, and a lower one may lie at another site. A saddle has a negative curvature in DFT, and was followed down on both sides. No barrier was searched for between the gas, the bound state and a path's own start. A lower path, or another reaction altogether, may exist.", "warnings": "The optimiser's points go through the program's interface for dynamics, which can warn of a trajectory's energy whenever the search jumps to an unrelated structure. A real change of electronic state at a given structure shows against its single point, and is then listed as a doubt.", "states": "All of these are r²SCAN+rVV10's, unless a key names another method. An atom's number is its place in the cell, and a bonded neighbour is any atom within about 1.3 times the sum of the covalent radii, which at a saddle can be a mere contact. Energies count from the surface before the step, with any arriving gas far away. An imaginary wavenumber is from DFT's curvature along a direction that the optimiser's model gave, so its size is a lower limit. A slab's gap and edges are those of the whole thin slab at its k-points, surface states and underside included, so they aren't the material's own. Where a molecule has no bound empty level, its LUMO is a state of its box. The dipole is the whole cell's, and is positive where its positive end is on top. Lists of vibrations hold the other atoms still, and so can give a smaller imaginary one. Positions are those of the molecule and the atoms that hold it, with the vacuum along +z."}, "known_errors": ["This method's transition states missed our check against measurements: r²SCAN+rVV10 put 18 of 19, mostly of small molecules on silicon and metals, lower against the gas than experiments do, and was off by 0.38 eV on average (76% of their mean size, or 3.7 decades in a rate at 250 °C), and rev-vdW-DF2 by 0.30 eV (59%). A second check judged r²SCAN+rVV10's mean errors by pass marks that we fixed beforehand. Its measurements are mostly of small molecules, and its desorptions mostly of weakly bound ones, near 200 K. The 55 free-energy barriers to desorption from metals were 22% off, mostly too high, which passes, but is no better than guessing one value for all (rev-vdW-DF2 was 30% off, mostly too low, and misses). Without Au and Ag r²SCAN+rVV10's error is 32%, which would miss. The 31 on bare oxides and graphite were 18% off, which passes (rev-vdW-DF2 was 29% off, and misses). The 20 prefactors of desorption were 1.5 decades off, mostly too high, which only just passes, but is no better than guessing one value for all. The 16 free-energy barriers to a first reaction on metals were 26% off, mostly too low, which misses (rev-vdW-DF2 was 26% off, mostly too low, and misses). The 14 free-energy barriers to a layer's decomposition on metals were 51% off, mostly too high, which misses, and is no better than guessing one value for all (rev-vdW-DF2 was 50% off, and misses). The worst was four times too high, in a perfect layer that left its fragments no free site, and 3 more layers gave no value. The 10 chances that a precursor reacts at a collision were 4.2 decades off, too high in 8, which misses, and is no better than guessing one value for all (rev-vdW-DF2 was 4.0 decades off, too high in 8, and misses). About half of those references are our estimates from the dose that saturates a face, whereas the calculation is for its best site. The 12 chances that H₂ or CH₄ reacts at a collision with a metal were 1.6 decades off, too high in 12, which passes (rev-vdW-DF2 was 1.0 decades off, too high in 10, and passes). The 43 full layers' densities were 27% off, which misses. On metals the outcome was right for 42 of 43 molecules that react on heating, and 18 of 27 that leave whole, which misses. Another 5 of its slowest cases hadn't ended. No rate was checked for a precursor of Mo, Ru or Hf, on a native oxide, or for any precursor on a layer.", "In r²SCAN+rVV10, 39 bound states moved by 0.02 eV on average (1% of the binding), and by 0.2 eV at most. The tops of 34 fastest reactions moved by 0.11 eV (11% of the barrier): four were lower by 0.1 to 0.5 eV, and three were higher, the worst by 0.8 and 1.2 eV. Once a slower reaction's top fell by 0.5 eV, which made it the fastest. Both searches share their potentials and their rules for sites, so they can miss the same path.", "Outside the rates, energies are electronic ones, extrapolated to no smearing, with no zero-point, thermal or entropy terms and no spin–orbit coupling. They hold for this slab and coverage, and the slab's size wasn't varied for this case.", "The face is one ideal slab, without steps, defects or impurities other than any that its description names, and it carries one such molecule in each cell.", "These are calculated steps on ideal slabs, and no forecast of whether or where a film grows, even where the methods agree. A rule that we built on such steps called 22 of 50 published cases of selective deposition rightly (44%), where always saying “no selectivity” gets 25.", "The Si₃N₄ slab isn't in its lowest form. The values here count from the slab as it was prepared, unless they say otherwise."], "doubts": ["This is one patch of 1.2 nm² of one glass, whose sites differ from each other and from other patches'. Its top has tetrahedra that share an edge, which may be unusually reactive."], "binding": {"value": {"quantity": "adsorption energy, which is negative where it binds. With its sign turned it's the barrier to desorption, if none lies in the way of adsorption", "eV": {"r²SCAN+rVV10": -1.48, "HSE06-D3(BJ)": -1.71, "optB88-vdW": -1.49, "rev-vdW-DF2": -1.28, "ωB97M-V": -1.64}, "agreement": "The slab's 5 methods with dispersion agree on the sign, and span 0.43 eV, or 29% of r²SCAN+rVV10's value."}, "relaxed_poses_above_the_lowest_in_r²SCAN+rVV10_eV": "0.00, 0.03, 0.04, 0.61, 0.69, 0.76. These are the relaxations' own energies, before any search for a lower magnetic state.", "held_by": "2 bonds between its Hf and the face's N and 4 hydrogen bonds between its Cl and the face's H", "shortest_distances_Å": {"its Hf to the face's N": 2.36, "its Cl to the face's H": 2.18}, "its_most_stretched_bond": "Hf–Cl, by 10%", "states": {"the surface alone": {"bonded_neighbours_Å": {"N97": "H98 1.01, H99 1.01, Si63 1.72", "N103": "H105 1.01, H104 1.01, Si71 1.73"}, "bader_charges_e": {"N97": -1.57, "N103": -1.53}, "gap_eV": {"r²SCAN+rVV10": 3.77, "HSE06-D3(BJ)": 4.4}, "band_edges_from_the_vacuum_eV": {"r²SCAN+rVV10": {"highest_filled": -4.53, "lowest_empty": -0.76}, "HSE06-D3(BJ)": {"highest_filled": -5.15, "lowest_empty": -0.75}}, "dipole_e_Å": 0.48}, "the free molecule": {"bonded_neighbours_Å": {"Hf106": "Cl119 2.33, Cl117 2.33, Cl118 2.33, C107 2.47, C110 2.48, C109 2.48, C108 2.48, C111 2.48"}, "bader_charges_e": {"Hf106": 2.33}, "homo_lumo_gap_eV": {"r²SCAN+rVV10": 4.69, "HSE06-D3(BJ)": 5.51}}, "the bound molecule": {"bonded_neighbours_Å": {"N97": "H99 1.02, H98 1.02, Si63 1.79, Hf106 2.36", "N103": "H104 1.02, H105 1.03, Si71 1.79, Hf106 2.47", "Hf106": "N97 2.36, N103 2.47, Cl119 2.46, Cl117 2.47, Cl118 2.56, C109 2.50, C108 2.52, C110 2.52, C107 2.54, C111 2.55"}, "bader_charges_e": {"N97": -1.54, "N103": -1.59, "Hf106": 2.4, "sum over the atoms from the gas": -0.14}, "gap_eV": {"r²SCAN+rVV10": 3.03, "HSE06-D3(BJ)": 4.06}, "dipole_e_Å": -0.14}}, "vibrations": {"method": "r²SCAN+rVV10, harmonic, with imaginary wavenumbers written as negative", "moving_atoms": "C5H10Cl3HfN2", "zero_point_energy_less_the_reactants_eV": 0.1, "wavenumbers_per_cm": [3507, 3479, 3408, 3360, 3258, 3257, 3246, 3237, 3226, 3207, 1544, 1493, 1475, 1473, 1405, 1399, 1291, 1190, 1158, 1120, 1091, 1090, 1044, 1040, 1017, 1009, 980, 937, 929, 864, 861, 847, 842, 838, 642, 624, 621, 616, 607, 556, 505, 387, 336, 301, 288, 279, 273, 263, 249, 227, 205, 175, 164, 153, 149, 133, 100, 88, 77, 48, 41, 35, 29]}, "positions_Å": "Si63 1.46 4.23 12.34; Si71 1.29 1.43 13.20; N97 1.69 4.90 13.98; H98 2.69 5.07 14.08; H99 1.26 5.82 14.06; N103 0.82 1.97 14.84; H104 1.17 1.27 15.49; H105 -0.20 1.97 14.85; Hf106 1.32 4.02 16.14; C107 0.14 2.37 17.68; C108 1.52 2.28 17.95; C109 1.94 3.51 18.51; C110 0.81 4.36 18.58; C111 -0.30 3.66 18.07; H112 -0.48 1.60 17.26; H113 2.17 1.44 17.75; H114 2.95 3.78 18.78; H115 0.81 5.38 18.92; H116 -1.30 4.04 17.97; Cl117 3.58 3.09 15.72; Cl118 -0.76 5.41 15.61; Cl119 2.43 6.17 16.58"}, "reactions": [{"sort": "exchange of its Cl with the face's N–H", "equation": "N–H* + HfCpCl₃ → N–Hf(C₅H₅)Cl₂* + HCl", "reacting_bonds": {"where_the_path's_search_began": "at an NH₂ bonded to one Si, with the proton brought to an NH₂ bonded to one Si", "bonds_to_form": ["Hf106–N97"], "bonds_to_break": ["N97–H99", "Hf106–Cl118"], "pairs_that_the_search_drew_together": ["H99–Cl118", "H99–N91"]}, "outcome": "Two saddles were found on the path.", "values": [{"quantity": "barrier, from the bound molecule to the highest saddle", "eV": {"r²SCAN+rVV10": 0.83, "HSE06-D3(BJ)": 0.83, "optB88-vdW": 0.83, "rev-vdW-DF2": 0.78, "ωB97M-V": 0.93}, "agreement": "The slab's 5 methods with dispersion span 0.15 eV, or 18% of r²SCAN+rVV10's value."}, {"quantity": "energy of the highest saddle, from the reactants apart", "eV": {"r²SCAN+rVV10": -0.65, "HSE06-D3(BJ)": -0.87, "optB88-vdW": -0.66, "rev-vdW-DF2": -0.5, "ωB97M-V": -0.72}, "agreement": "The slab's 5 methods with dispersion agree on the sign, and span 0.37 eV, or 57% of r²SCAN+rVV10's value."}, {"quantity": "largest rise to a saddle on the path itself, between the two states that give it in r²SCAN+rVV10", "definition": "The energy of saddle 2 less that of intermediate 1. It's the path's largest rise from a minimum to a later saddle.", "eV": {"r²SCAN+rVV10": 0.97, "HSE06-D3(BJ)": 1.03, "optB88-vdW": 0.96, "rev-vdW-DF2": 0.92, "ωB97M-V": 1.05}, "agreement": "The slab's 5 methods with dispersion span 0.13 eV, or 13% of r²SCAN+rVV10's value."}, {"quantity": "reaction energy with all the products on the surface, from the reactants apart", "eV": {"r²SCAN+rVV10": -0.91, "HSE06-D3(BJ)": -1.18, "optB88-vdW": -0.92, "rev-vdW-DF2": -0.74, "ωB97M-V": -1.04}, "agreement": "The slab's 5 methods with dispersion agree on the sign, and span 0.44 eV, or 48% of r²SCAN+rVV10's value."}, {"quantity": "reaction energy with the by-product in the gas, from the reactants apart", "eV": {"r²SCAN+rVV10": -0.22, "HSE06-D3(BJ)": -0.48, "optB88-vdW": -0.29, "rev-vdW-DF2": -0.13, "ωB97M-V": -0.42}, "agreement": "The slab's 5 methods with dispersion agree on the sign, and span 0.35 eV, or 159% of r²SCAN+rVV10's value."}, {"quantity": "desorption energy of the by-product, which includes the surface's relaxation afterwards, with no barrier searched for", "eV": {"r²SCAN+rVV10": 0.69, "HSE06-D3(BJ)": 0.7, "optB88-vdW": 0.63, "rev-vdW-DF2": 0.6, "ωB97M-V": 0.63}, "agreement": "The slab's 5 methods with dispersion agree on the sign, and span 0.10 eV, or 14% of r²SCAN+rVV10's value."}], "states": [{"state": "the path's start", "is": "a minimum", "energy_eV": -1.48, "lengths_Å": {"Hf106–N97": 2.36, "N97–H99": 1.02, "Hf106–Cl118": 2.56, "H99–Cl118": 2.58, "H99–N91": 4.17}, "bonded_neighbours_Å": {"N91": "H92 1.01, H93 1.01, Si61 1.71", "N97": "H99 1.02, H98 1.02, Si63 1.79, Hf106 2.36", "H99": "N97 1.02", "Hf106": "N97 2.36, N103 2.47, Cl119 2.46, Cl117 2.47, Cl118 2.56, C109 2.50, C108 2.52, C110 2.52, C107 2.54, C111 2.55", "Cl118": "Hf106 2.56"}, "bader_charges_e": {"N91": -1.62, "N97": -1.54, "H99": 0.41, "Hf106": 2.4, "Cl118": -0.72, "sum over the atoms from the gas": -0.14}, "gap_eV": {"r²SCAN+rVV10": 3.03, "HSE06-D3(BJ)": 4.06}, "dipole_e_Å": -0.14, "other_bonds_since_the_reactants": "N103–Hf106 formed"}, {"state": "saddle 1", "is": "a saddle", "energy_eV": -1.04, "lengths_Å": {"Hf106–N97": 2.34, "N97–H99": 1.04, "Hf106–Cl118": 3.52, "H99–Cl118": 2.12, "H99–N91": 3.37}, "angles_deg": {"H99–N97–Hf106": 99, "Cl118–Hf106–N97": 59}, "imaginary_wavenumber_per_cm": 50, "bonded_neighbours_Å": {"N91": "H92 1.01, H93 1.02, Si61 1.73", "N97": "H98 1.02, H99 1.04, Si63 1.79, Hf106 2.34", "H99": "N97 1.04", "Hf106": "N103 2.33, N97 2.34, Cl117 2.38, Cl119 2.44, C110 2.45, C111 2.46, C109 2.52, C107 2.54, C108 2.58", "Cl118": "none"}, "bader_charges_e": {"N91": -1.6, "N97": -1.62, "H99": 0.45, "Hf106": 2.41, "Cl118": -0.78}, "gap_eV": {"r²SCAN+rVV10": 2.62, "HSE06-D3(BJ)": 3.65}, "dipole_e_Å": -0.07, "other_bonds_since_the_reactants": "N103–Hf106 formed"}, {"state": "intermediate 1", "is": "a minimum", "energy_eV": -1.62, "lengths_Å": {"Hf106–N97": 2.3, "N97–H99": 1.04, "Hf106–Cl118": 4.47, "H99–Cl118": 2.16, "H99–N91": 2.94}, "bonded_neighbours_Å": {"N91": "H92 1.01, H93 1.02, Si61 1.73", "N97": "H98 1.02, H99 1.04, Si63 1.80, Hf106 2.30", "H99": "N97 1.04", "Hf106": "N97 2.30, N103 2.30, Cl117 2.40, Cl119 2.45, C111 2.48, C110 2.48, C107 2.48, C109 2.49, C108 2.49", "Cl118": "none"}, "bader_charges_e": {"N91": -1.6, "N97": -1.61, "H99": 0.45, "Hf106": 2.39, "Cl118": -0.79}, "gap_eV": {"r²SCAN+rVV10": 2.71, "HSE06-D3(BJ)": 3.74}, "dipole_e_Å": -0.07, "other_bonds_since_the_reactants": "N103–Hf106 formed"}, {"state": "saddle 2", "is": "a saddle", "energy_eV": -0.65, "lengths_Å": {"Hf106–N97": 2.16, "N97–H99": 1.41, "Hf106–Cl118": 4.54, "H99–Cl118": 3.19, "H99–N91": 1.27}, "angles_deg": {"H99–N97–Hf106": 109, "Cl118–Hf106–N97": 40}, "imaginary_wavenumber_per_cm": 1141, "bonded_neighbours_Å": {"N91": "H92 1.02, H93 1.02, H99 1.27, Si61 1.81", "N97": "H98 1.03, Si63 1.75, Hf106 2.16", "H99": "N91 1.27", "Hf106": "N97 2.16, N103 2.36, Cl119 2.44, Cl117 2.45, C110 2.47, C109 2.48, C111 2.48, C107 2.50, C108 2.51", "Cl118": "none"}, "bader_charges_e": {"N91": -1.46, "N97": -1.76, "H99": 0.49, "Hf106": 2.39, "Cl118": -0.79}, "gap_eV": {"r²SCAN+rVV10": 3.18, "HSE06-D3(BJ)": 4.19}, "dipole_e_Å": -0.2, "other_bonds_since_the_reactants": "N103–Hf106 formed"}, {"state": "the path's end", "is": "a minimum", "energy_eV": -0.91, "lengths_Å": {"Hf106–N97": 2.07, "N97–H99": 2.28, "Hf106–Cl118": 4.52, "H99–Cl118": 3.15, "H99–N91": 1.03}, "bonded_neighbours_Å": {"N91": "H99 1.03, H93 1.03, H92 1.03, Si61 1.85", "N97": "H98 1.02, Si63 1.70, Hf106 2.07", "H99": "N91 1.03", "Hf106": "N97 2.07, N103 2.41, C110 2.47, C111 2.48, C109 2.49, C107 2.50, C108 2.51, Cl119 2.48, Cl117 2.48", "Cl118": "none"}, "bader_charges_e": {"N91": -1.42, "N97": -1.81, "H99": 0.45, "Hf106": 2.39, "Cl118": -0.79}, "gap_eV": {"r²SCAN+rVV10": 3.62, "HSE06-D3(BJ)": 4.62}, "dipole_e_Å": -0.32, "other_bonds_since_the_reactants": "N103–Hf106 formed"}, {"state": "the surface after the step", "is": "a minimum", "lengths_Å": {"Hf106–N97": 2.05}, "bonded_neighbours_Å": {"N91": "H92 1.01, H93 1.01, Si61 1.72", "N97": "H98 1.01, Si63 1.71, Hf106 2.05", "Hf106": "N97 2.05, N103 2.39, Cl117 2.47, Cl119 2.48, C109 2.49, C110 2.49, C108 2.51, C111 2.51, C107 2.52"}, "bader_charges_e": {"N91": -1.61, "N97": -1.74, "Hf106": 2.4}, "gap_eV": {"r²SCAN+rVV10": 3.4, "HSE06-D3(BJ)": 4.38}, "band_edges_from_the_vacuum_eV": {"r²SCAN+rVV10": {"highest_filled": -4.98, "lowest_empty": -1.58}, "HSE06-D3(BJ)": {"highest_filled": -5.59, "lowest_empty": -1.21}}, "dipole_e_Å": 0.18, "other_bonds_since_the_reactants": "N103–Hf106 formed"}, {"state": "the leaving gas", "is": "a molecule of HCl", "lengths_Å": {"H99–Cl118": 1.28}, "bonded_neighbours_Å": {"H99": "Cl118 1.28", "Cl118": "H99 1.28"}, "bader_charges_e": {"H99": 0.29, "Cl118": -0.29}, "homo_lumo_gap_eV": {"r²SCAN+rVV10": 7.77, "HSE06-D3(BJ)": 8.29}}], "vibrations_at_its_top": {"method": "r²SCAN+rVV10, harmonic, with imaginary wavenumbers written as negative", "moving_atoms": "C5H12Cl3HfN3Si2", "zero_point_energy_less_the_reactants_eV": -0.0, "wavenumbers_per_cm": [3583, 3506, 3479, 3447, 3253, 3249, 3237, 3228, 3217, 3206, 3033, 1663, 1591, 1553, 1518, 1467, 1463, 1397, 1392, 1276, 1176, 1154, 1090, 1073, 1060, 1035, 1027, 972, 960, 946, 937, 913, 881, 863, 859, 857, 852, 847, 844, 811, 803, 742, 651, 626, 623, 613, 582, 578, 564, 546, 521, 502, 466, 377, 376, 357, 318, 306, 304, 287, 284, 278, 267, 210, 171, 160, 150, 144, 129, 110, 101, 92, 85, 81, 59, 52, 42, -1139]}, "positions_Å": {"saddle 2": "Si61 9.49 2.78 12.16; Si63 12.13 4.23 12.38; N91 9.36 3.28 13.90; H92 8.95 2.58 14.51; H93 8.76 4.10 14.00; N97 11.73 4.48 14.07; H98 11.34 5.38 14.37; H99 10.51 3.78 14.12; Hf106 13.13 3.57 15.44; C107 12.05 3.05 17.63; C108 13.39 3.38 17.92; C109 13.59 4.74 17.58; C110 12.37 5.25 17.08; C111 11.41 4.21 17.11; H112 11.59 2.09 17.78; H113 14.14 2.71 18.30; H114 14.52 5.28 17.65; H115 12.17 6.24 16.70; H116 10.39 4.32 16.78; Cl117 14.74 1.73 15.62; Cl118 9.72 6.58 15.44; Cl119 14.83 5.14 14.66", "the surface after the step": "Si61 9.45 2.78 12.25; Si63 12.15 4.26 12.36; N91 9.10 3.28 13.86; H92 8.45 2.81 14.47; H93 9.84 3.80 14.32; N97 11.97 4.76 13.99; H98 11.45 5.61 14.15; Hf106 13.02 3.73 15.42; C107 11.58 3.44 17.47; C108 12.91 3.60 17.93; C109 13.33 4.90 17.60; C110 12.26 5.55 16.94; C111 11.18 4.65 16.86; H112 10.98 2.54 17.57; H113 13.51 2.84 18.40; H114 14.31 5.32 17.78; H115 12.29 6.56 16.55; H116 10.21 4.85 16.42; Cl117 14.54 1.81 15.78; Cl119 15.02 5.10 14.89"}, "notes_on_the_results": {"doubts": ["At its path's end the HCl has given its proton to another atom, so its desorption energy includes its forming again."]}}, {"sort": "exchange of its C₅H₅ with the face's N–H", "equation": "N–H* + HfCpCl₃ → N–HfCl₃* + CpH", "reacting_bonds": {"where_the_path's_search_began": "at an NH₂ bonded to one Si, with that group's own hydrogen", "bonds_to_form": ["H99–C108", "Hf106–N97"], "bonds_to_break": ["N97–H99"], "bonds_free_to_break_or_stay": ["Hf106–C107", "Hf106–C108", "Hf106–C109", "Hf106–C110", "Hf106–C111"]}, "outcome": "One saddle was found on the path. The product has a lower form, which DFT relaxed from another start, and the way to it wasn't calculated.", "values": [{"quantity": "barrier, from the bound molecule to the highest saddle", "eV": {"r²SCAN+rVV10": 1.77, "HSE06-D3(BJ)": 1.82, "optB88-vdW": 1.6, "rev-vdW-DF2": 1.66, "ωB97M-V": 2.08}, "agreement": "The slab's 5 methods with dispersion span 0.48 eV, or 27% of r²SCAN+rVV10's value."}, {"quantity": "energy of the highest saddle, from the reactants apart", "eV": {"r²SCAN+rVV10": 0.29, "HSE06-D3(BJ)": 0.11, "optB88-vdW": 0.12, "rev-vdW-DF2": 0.38, "ωB97M-V": 0.43}, "agreement": "The slab's 5 methods with dispersion agree on the sign, and span 0.32 eV, or 110% of r²SCAN+rVV10's value."}, {"quantity": "reaction energy with all the products on the surface, from the reactants apart", "eV": {"r²SCAN+rVV10": -0.71, "HSE06-D3(BJ)": -1.09, "optB88-vdW": -0.93, "rev-vdW-DF2": -0.6, "ωB97M-V": -0.95}, "agreement": "The slab's 5 methods with dispersion agree on the sign, and span 0.49 eV, or 69% of r²SCAN+rVV10's value."}, {"quantity": "reaction energy with the by-product in the gas, from the reactants apart", "eV": {"r²SCAN+rVV10": -0.25, "HSE06-D3(BJ)": -0.54, "optB88-vdW": -0.39, "rev-vdW-DF2": -0.2, "ωB97M-V": -0.41}, "agreement": "The slab's 5 methods with dispersion agree on the sign, and span 0.34 eV, or 136% of r²SCAN+rVV10's value."}, {"quantity": "the same, with the product in its settled form", "eV": {"r²SCAN+rVV10": -0.7, "HSE06-D3(BJ)": -0.88, "optB88-vdW": -0.79, "rev-vdW-DF2": -0.62, "ωB97M-V": -0.8}, "agreement": "The slab's 5 methods with dispersion agree on the sign, and span 0.26 eV, or 37% of r²SCAN+rVV10's value."}, {"quantity": "desorption energy of the by-product, which includes the surface's relaxation afterwards, with no barrier searched for", "eV": {"r²SCAN+rVV10": 0.47, "HSE06-D3(BJ)": 0.55, "optB88-vdW": 0.54, "rev-vdW-DF2": 0.4, "ωB97M-V": 0.53}, "agreement": "The slab's 5 methods with dispersion agree on the sign, and span 0.15 eV, or 32% of r²SCAN+rVV10's value."}], "states": [{"state": "the saddle", "is": "a saddle", "energy_eV": 0.29, "lengths_Å": {"H99–C108": 1.39, "Hf106–N97": 2.19, "N97–H99": 1.4, "Hf106–C107": 2.47, "Hf106–C108": 2.95, "Hf106–C109": 3.86, "Hf106–C110": 4.0, "Hf106–C111": 3.26}, "angles_deg": {"N97–H99–C108": 161, "Hf106–C108–H99": 52, "H99–N97–Hf106": 79, "C107–Hf106–N97": 93, "C108–Hf106–N97": 63, "C109–Hf106–N97": 66, "C110–Hf106–N97": 84, "C111–Hf106–N97": 101}, "imaginary_wavenumber_per_cm": 1228, "bonded_neighbours_Å": {"N97": "H98 1.02, Si63 1.75, Hf106 2.19", "H99": "C108 1.39", "Hf106": "N97 2.19, N72 2.33, Cl118 2.41, Cl119 2.45, Cl117 2.46, C107 2.47", "C107": "H112 1.08, C111 1.40, C108 1.48, Hf106 2.47", "C108": "H113 1.09, H99 1.39, C109 1.43, C107 1.48", "C109": "H114 1.08, C110 1.39, C108 1.43", "C110": "H115 1.08, C109 1.39, C111 1.40", "C111": "H116 1.08, C110 1.40, C107 1.40"}, "bader_charges_e": {"N97": -1.68, "H99": 0.33, "Hf106": 2.51, "C107": -0.3, "C108": -0.19, "C109": -0.04, "C110": -0.03, "C111": -0.02}, "gap_eV": {"r²SCAN+rVV10": 3.21, "HSE06-D3(BJ)": 3.98}, "dipole_e_Å": -0.42, "other_bonds_since_the_reactants": "N72–Hf106 formed"}, {"state": "the path's end", "is": "a minimum", "energy_eV": -0.71, "lengths_Å": {"H99–C108": 1.1, "Hf106–N97": 2.06, "N97–H99": 3.19, "Hf106–C107": 5.1, "Hf106–C108": 4.68, "Hf106–C109": 5.98, "Hf106–C110": 6.42, "Hf106–C111": 6.34}, "bonded_neighbours_Å": {"N97": "H98 1.02, Si63 1.71, Hf106 2.06", "H99": "C108 1.10", "Hf106": "N97 2.06, N72 2.30, N57 2.65, Cl117 2.36, Cl119 2.44, Cl118 2.47", "C107": "H112 1.08, C111 1.35, C108 1.50", "C108": "H113 1.10, H99 1.10, C107 1.50, C109 1.50", "C109": "H114 1.08, C110 1.35, C108 1.50", "C110": "H115 1.08, C109 1.35, C111 1.46", "C111": "H116 1.08, C107 1.35, C110 1.46"}, "bader_charges_e": {"N97": -1.78, "H99": 0.05, "Hf106": 2.52, "C107": -0.05, "C108": -0.02, "C109": -0.08, "C110": -0.05, "C111": -0.04}, "gap_eV": {"r²SCAN+rVV10": 3.5, "HSE06-D3(BJ)": 4.31}, "dipole_e_Å": -0.48, "other_bonds_since_the_reactants": "N57–Hf106 and N72–Hf106 formed"}, {"state": "the surface after the step", "is": "a minimum", "lengths_Å": {"Hf106–N97": 2.06}, "bonded_neighbours_Å": {"N97": "H98 1.02, Si63 1.71, Hf106 2.06", "Hf106": "N97 2.06, N72 2.30, N57 2.67, Cl117 2.35, Cl119 2.45, Cl118 2.47"}, "bader_charges_e": {"N97": -1.78, "Hf106": 2.52}, "gap_eV": {"r²SCAN+rVV10": 3.69, "HSE06-D3(BJ)": 4.71}, "band_edges_from_the_vacuum_eV": {"r²SCAN+rVV10": {"highest_filled": -6.06, "lowest_empty": -2.37}, "HSE06-D3(BJ)": {"highest_filled": -6.71, "lowest_empty": -2.01}}, "dipole_e_Å": -0.52, "other_bonds_since_the_reactants": "N57–Hf106 and N72–Hf106 formed"}, {"state": "the settled product", "bonded_neighbours_Å": {"N97": "H98 1.02, H105 1.02, Si63 1.78, Hf106 2.42", "Hf106": "N103 2.05, N91 2.40, N97 2.42, Cl118 2.37, Cl117 2.38, Cl119 2.51"}, "bader_charges_e": {"N97": -1.56, "Hf106": 2.52}, "gap_eV": {"r²SCAN+rVV10": 3.75, "HSE06-D3(BJ)": 4.75}, "dipole_e_Å": -0.75}]}], "rates": {"about": "Rates are by transition-state theory, from each named method's energies on r²SCAN+rVV10's structures, with a value for each temperature. The spread is the range of the methods' logarithms. rev-vdW-DF2 and optB88-vdW are close kin, so their agreement shows little. Gases are ideal, with their translation, rigid rotation, symmetry number and spin. Calculated vibrations are r²SCAN+rVV10's harmonic ones, of the whole molecule and of the surface's light atoms that it engages. A small imaginary one counts as real, and any under 50 cm⁻¹ is raised to that. Estimated vibrations come from a rule of ours, which turns a gas's rigid motions into soft vibrations and is fitted to calculated ones, so their prefactors are only typical ones. On 919 calculated states, most of them outside that fit, it misses the free energy's thermal part by 12% on average (about 13-fold in a rate at 280 °C), and by far more with bulky ligands, so it's shifted to match a like calculated state where there is one. Every site is taken to cover 0.2 nm², to match the calculated one, to ignore its neighbours and to trap each molecule that strikes it while it's empty. Desorption follows from that by detailed balance. “At once” marks a constant over kT/h, about 10¹³ s⁻¹, where this theory fails and no spread is given. A reaction's rate is how fast an unreacted site is converted for good, if that were its only reaction. A product can fall back until its by-product leaves, or until a further step uses it up, which is assumed to take a second. Only the time that a site spends unreacted is counted, so a rate can exceed that step's. The rate includes the wait for a molecule, so it can't exceed the collisions, and methods that all reach that limit may still differ on the barrier. Tunnelling, other conformers and a weakly bound molecule's free gliding are left out, so the spread isn't the whole error. These are single steps on an ideal face, and not rates of growth.", "celsius": [150, 250, 350, 450], "gas_pressure_Pa": 10, "log10_collisions_with_a_site_per_second": [4.1, 4.1, 4.1, 4.0], "the_whole_molecule": {"vibrations": "calculated", "entropy_of_adsorption_J_per_mol_K_at_250_C_and_1_bar": -227, "desorption": {"log10_prefactor_per_second_at_250_C": 19.7, "arrhenius_activation_energy_eV_at_250_C": {"r²SCAN+rVV10": 1.35, "rev-vdW-DF2": 1.15, "optB88-vdW": 1.35, "HSE06-D3(BJ)": 1.57, "ωB97M-V": 1.51}, "log10_rate_constant_per_second": {"r²SCAN+rVV10": [3.7, 6.7, 8.8, 10.3], "rev-vdW-DF2": [6.0, 8.6, 10.4, 11.7], "optB88-vdW": [3.6, 6.7, 8.8, 10.2], "HSE06-D3(BJ)": [1.0, 4.6, 7.0, 8.7], "ωB97M-V": [1.7, 5.2, 7.5, 9.1], "spread": [5.0, 4.0, 3.4, 3.0]}}, "log10_share_of_sites_taken_if_it_did_not_react": {"r²SCAN+rVV10": [-0.1, -2.6, -4.8, -6.3], "rev-vdW-DF2": [-1.9, -4.6, -6.4, -7.6], "optB88-vdW": [-0.1, -2.6, -4.7, -6.2], "HSE06-D3(BJ)": [0.0, -0.6, -2.9, -4.7], "ωB97M-V": [0.0, -1.1, -3.4, -5.1], "spread": [1.9, 4.0, 3.5, 2.9]}}, "reactions": [{"equation": "N–H* + HfCpCl₃ → N–Hf(C₅H₅)Cl₂* + HCl", "vibrations": "calculated", "over_its_transition_state_from_the_bound_molecule": {"log10_prefactor_per_second_at_250_C": 12.1, "arrhenius_activation_energy_eV_at_250_C": {"r²SCAN+rVV10": 0.71, "rev-vdW-DF2": 0.67, "optB88-vdW": 0.72, "HSE06-D3(BJ)": 0.72, "ωB97M-V": 0.81}, "log10_rate_constant_per_second": {"r²SCAN+rVV10": [3.6, 5.2, 6.3, 7.1], "rev-vdW-DF2": [4.1, 5.7, 6.7, 7.5], "optB88-vdW": [3.6, 5.2, 6.3, 7.1], "HSE06-D3(BJ)": [3.6, 5.2, 6.3, 7.1], "ωB97M-V": [2.4, 4.3, 5.5, 6.5], "spread": [1.7, 1.4, 1.2, 1.0]}}, "log10_reverse_rate_constant_per_second": {"r²SCAN+rVV10": [10.8, 11.2, 11.4, 11.6], "rev-vdW-DF2": [11.1, 11.4, 11.6, 11.8], "optB88-vdW": [10.8, 11.1, 11.4, 11.6], "HSE06-D3(BJ)": [10.3, 10.8, 11.1, 11.3], "ωB97M-V": [10.0, 10.5, 10.9, 11.2], "spread": [1.1, 0.9, 0.7, 0.6]}, "desorption_of_its_by_product": {"log10_prefactor_per_second_at_250_C": 16.6, "arrhenius_activation_energy_eV_at_250_C": {"r²SCAN+rVV10": 0.53, "rev-vdW-DF2": 0.44, "optB88-vdW": 0.47, "HSE06-D3(BJ)": 0.54, "ωB97M-V": 0.46}, "log10_rate_constant_per_second": {"r²SCAN+rVV10": [10.3, 11.5, 12.3, 12.9], "rev-vdW-DF2": [11.3, 12.3, 13.0, "at once"], "optB88-vdW": [11.0, 12.1, 12.8, "at once"], "HSE06-D3(BJ)": [10.2, 11.4, 12.2, 12.8], "ωB97M-V": [11.0, 12.1, 12.8, "at once"], "spread": [1.1, 0.9, 0.8, null]}}, "log10_chance_that_a_colliding_molecule_reacts_before_it_leaves": {"r²SCAN+rVV10": [-0.8, -1.7, -2.5, -3.2], "rev-vdW-DF2": [-2.1, -3.0, -3.7, -4.2], "optB88-vdW": [-0.4, -1.5, -2.4, -3.1], "HSE06-D3(BJ)": [0.0, -0.1, -0.8, -1.6], "ωB97M-V": [-0.1, -0.9, -1.9, -2.7], "spread": [2.1, 2.9, 2.9, 2.6]}, "log10_rate_per_site_per_second_if_it_were_the_only_reaction": {"r²SCAN+rVV10": [2.8, 2.4, 1.5, 0.9], "rev-vdW-DF2": [2.1, 1.1, 0.3, -0.2], "optB88-vdW": [3.2, 2.6, 1.6, 0.9], "HSE06-D3(BJ)": [3.1, 4.0, 3.3, 2.4], "ωB97M-V": [2.4, 3.1, 2.1, 1.3], "spread": [1.1, 2.9, 3.0, 2.6]}}, {"equation": "N–H* + HfCpCl₃ → N–HfCl₃* + CpH", "vibrations": "calculated and estimated", "over_its_transition_state_from_the_bound_molecule": {"log10_prefactor_per_second_at_250_C": 12.1, "log10_rate_constant_per_second": {"r²SCAN+rVV10": [-7.6, -3.8, -1.3, 0.6], "rev-vdW-DF2": [-6.3, -2.8, -0.4, 1.3], "optB88-vdW": [-5.6, -2.2, 0.1, 1.8], "HSE06-D3(BJ)": [-8.2, -4.3, -1.7, 0.2], "ωB97M-V": [-11.2, -6.8, -3.7, -1.5], "spread": [5.6, 4.6, 3.8, 3.3]}}, "log10_rate_per_site_per_second_if_it_were_the_only_reaction": {"r²SCAN+rVV10": [-7.7, -6.5, -6.0, -5.7], "rev-vdW-DF2": [-8.2, -7.4, -6.8, -6.3], "optB88-vdW": [-5.7, -4.8, -4.6, -4.5], "HSE06-D3(BJ)": [-8.2, -4.9, -4.6, -4.4], "ωB97M-V": [-11.2, -7.9, -7.2, -6.7], "spread": [5.5, 3.1, 2.6, 2.3]}}]}, "run_times": ["placing of the adsorbate's starts, by geometry alone: 4 s on 4 vCPUs (Intel Xeon).", "relaxations with a learned potential, and not DFT, 2 runs (119 atoms): 2 to 47 s each on one shared H100.", "anneals by molecular dynamics, and relaxations with a learned potential, and not DFT, 3 runs (108 to 119 atoms): 32 to 46 s each on one shared H100.", "search for poses with the learned potential PET-MAD-S 1.6.0 and D3 (119 atoms): 1,640 s on 16 vCPUs (Intel Xeon).", "r²SCAN+rVV10 relaxation, with the learned potential PET-MAD choosing the steps, 14 runs (105 to 119 atoms): 32 to 160 s each on 16 vCPUs (AMD EPYC, Intel Xeon).", "r²SCAN+rVV10 single point, with a search for lower electronic states, 17 runs (105 to 119 atoms): 35 to 242 s each on 16 vCPUs (AMD EPYC, Intel Xeon).", "r²SCAN+rVV10 relaxation of a molecule in the DFT code, with the learned potential PET-MAD choosing the steps, 3 runs (2 to 14 atoms): 30 to 46 s each on 8 vCPUs (AMD EPYC, Intel Xeon).", "r²SCAN+rVV10 single point of a molecule in the DFT code, with a search for lower electronic states, 3 runs (2 to 14 atoms): 25 to 100 s each on 8 vCPUs (AMD EPYC, Intel Xeon).", "search for the step's paths with the learned potential PET-MAD and D3(BJ), 2 runs (119 atoms): 3,444 to 3,701 s each on 32 vCPUs (AMD EPYC, Intel Xeon).", "first guesses at the step's saddles with the learned potential PET-MAD and D3(BJ), 2 runs (119 atoms): 501 to 504 s each on 16 vCPUs (AMD EPYC).", "searches for saddles and their ends with a learned potential, and not DFT, 6 runs (119 atoms): 13 to 291 s each on one shared H100.", "turning groups about their bonds, with no energies, 2 runs: 2 to 3 s each on 4 vCPUs (AMD EPYC).", "checks of the proposed structures with the learned potential PET-MAD and D3(BJ), 2 runs (119 atoms): 342 to 431 s each on 8 vCPUs (AMD EPYC).", "r²SCAN+rVV10 search for saddles and their ends in the DFT code, with the learned potential PET-MAD choosing the steps, 2 runs (119 atoms): 1,014 to 1,080 s each on 32 vCPUs (Intel Xeon).", "rev-vdW-DF2 single point of a molecule in the DFT code, with a search for lower electronic states, 3 runs (2 to 14 atoms): 27 to 72 s each on 8 vCPUs (AMD EPYC, Intel Xeon).", "optB88-vdW single point of a molecule in the DFT code, with a search for lower electronic states, 3 runs (2 to 14 atoms): 26 to 49 s each on 8 vCPUs (AMD EPYC, Intel Xeon).", "HSE06-D3(BJ) single point of a molecule in the DFT code, with a search for lower electronic states (14 atoms): 17 s on one H100.", "ωB97M-V single point of a molecule in the DFT code, with a search for lower electronic states (14 atoms): 25 s on one H100.", "HSE06-D3(BJ) single point of a molecule in the DFT code, with a search for lower electronic states, 2 runs (2 to 11 atoms): 13 to 32 s each on 8 vCPUs (AMD EPYC).", "ωB97M-V single point of a molecule in the DFT code, with a search for lower electronic states, 2 runs (2 to 11 atoms): 70 to 82 s each on 8 vCPUs (AMD EPYC, Intel Xeon).", "rev-vdW-DF2 single point, with a search for lower electronic states, 2 runs (105 to 108 atoms): 24 to 31 s each on 16 vCPUs (AMD EPYC).", "optB88-vdW single point, with a search for lower electronic states, 2 runs (105 to 108 atoms): 27 to 34 s each on 16 vCPUs (AMD EPYC).", "HSE06-D3(BJ) single point, with a search for lower electronic states (105 atoms): 12 s on one H200.", "ωB97M-V single point, with a search for lower electronic states (105 atoms): 26 s on one H200.", "rev-vdW-DF2 single points on 6 structures in the DFT code, with a search for lower electronic states (119 atoms): 201 s on 16 vCPUs (AMD EPYC).", "optB88-vdW single points on 6 structures in the DFT code, with a search for lower electronic states (119 atoms): 213 s on 16 vCPUs (AMD EPYC).", "HSE06-D3(BJ) single points on 6 structures in the DFT code, with a search for lower electronic states (119 atoms): 761 s on 16 vCPUs (AMD EPYC).", "ωB97M-V single points on 6 structures in the DFT code, with a search for lower electronic states (119 atoms): 2,750 s on 16 vCPUs (AMD EPYC).", "rev-vdW-DF2 single points on 4 structures in the DFT code, with a search for lower electronic states (119 atoms): 556 s on 16 vCPUs (Intel Xeon).", "optB88-vdW single points on 4 structures in the DFT code, with a search for lower electronic states (119 atoms): 450 s on 16 vCPUs (Intel Xeon).", "HSE06-D3(BJ) single points on 4 structures in the DFT code, with a search for lower electronic states (119 atoms): 707 s on 16 vCPUs (Intel Xeon).", "ωB97M-V single points on 4 structures in the DFT code, with a search for lower electronic states (119 atoms): 6,327 s on 16 vCPUs (Intel Xeon).", "r²SCAN+rVV10 force constants by finite differences in the DFT code, 18 runs (105 to 119 atoms): 266 to 1,077 s each on 16 vCPUs (AMD EPYC, Intel Xeon).", "r²SCAN+rVV10 force constants by finite differences in the DFT code, 2 runs (2 to 14 atoms): 29 to 1,168 s each on 8 vCPUs (AMD EPYC, Intel Xeon).", "HSE06-D3(BJ) single point, with a search for lower electronic states (108 atoms): 140 s on 16 vCPUs (AMD EPYC).", "ωB97M-V single point, with a search for lower electronic states (108 atoms): 661 s on 16 vCPUs (AMD EPYC)."]}